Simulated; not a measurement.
{"formula": "Ba3CoMn2O9", "space_group": "C2/m", "property": "band gap", "method": {"name": "HSE06, without phonons or spin–orbit coupling", "program": "dft", "known_error": "In our tests on 44 magnetic insulators of 3d metals, HSE06 missed the measured gap, mostly an edge of absorption, by 0.7 eV on average, and was usually too wide."}, "notes": ["Whether the gap is direct is judged in the zone of the magnetic cell, which is twice as large as the crystal's primitive cell and folds its bands.", "Excitations within a partly filled d shell can absorb light far below this gap.", "The remaining notes are on the crystal's structure and ground state.", "r²SCAN+U can choose the wrong magnetic order, or give one to a crystal that really has none.", "With a U, an order of the d orbitals can distort a crystal far more than it really does."], "values": {"band_gap_eV": 2.8, "gap_type": "indirect", "least_direct_gap_eV": 2.87, "sizes_of_the_largest_moments_within_atomic_spheres_μB": {"Mn": 2.59, "Co": 0.95}}, "structure": {"cell": {"a": 9.809, "b": 5.651, "c": 7.68, "beta": 114.92}, "sites": [["Ba", "2a", 0, 0, 0], ["Ba", "4i", 0.2188, 0, 0.6539], ["Co", "2d", 0, 0.5, 0.5], ["Mn", "4i", 0.38, 0, 0.1443], ["O", "2b", 0, 0.5, 0], ["O", "4e", 0.25, 0.25, 0], ["O", "4i", 0.2937, 0, 0.3241], ["O", "8j", 0.0142, 0.2816, 0.3272]], "relaxed_in": "r²SCAN+U (U = 2.3 eV on Co and 1.7 eV on Mn)", "starting_structure": "a guess, made by putting other elements into another crystal's structure, and relaxing or resizing it with learned potentials"}, "ground_state": {"method": "r²SCAN+U", "program": "dft", "energy_above_hull_meV_per_atom": 0, "band_gap_eV": 1.48, "magnetic_order": "antiferromagnetic"}, "notes_on_the_results": {"notes": ["The remaining notes are on the crystal's structure and ground state.", "The crystal's structure is within 0.1 Å of space group R-3m.", "The crystal's relaxation began in space group R-3m with 15 atoms in the primitive cell, and didn't keep that symmetry."]}, "run_times": {"this_property": ["HSE06 single point with band energies (30 atoms, 30 k-points, bands at 5 k-points, spin-polarised): 5.5 min on 16 vCPUs (AMD EPYC)."]}}